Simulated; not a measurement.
{"formula": "BaW2TeO9", "space_group": "P2_1", "property": "refractive index and optical absorption", "method": {"name": "r²SCAN by independent particles, moved to HSE06's gap, without excitons, local fields, phonons or spin–orbit coupling", "program": "dft", "known_error": "In our tests on 54 crystals with direct gaps over 1.2 eV, it missed the refractive index measured below the gap by 3% on average, while Abbe numbers were about a quarter too high, and absorption near the edge was often only half the measured."}, "notes": ["If p, d or f levels of W and Te form a band edge, spin–orbit coupling mixes them, which can brighten a weak or forbidden transition, though not one that parity forbids.", "The onsets share the error of HSE06's gap. In our tests on 35 oxides of early transition metals to which it gave over 4 eV, HSE06's gap was always wider than the measured one, mostly an edge of absorption, by 1.0 eV on average.", "Coordinates of k are in the reciprocal axes of the conventional cell.", "The remaining notes are on the crystal's structure and ground state.", "A real form can lie above another if it is made at high pressure or temperature. DFT can also misrank two forms, as r²SCAN puts rutile above anatase, and hcp Co above bcc.", "In a wide-gap oxide of Ti, V, Nb, Ta, Mo or W, the gap in r²SCAN is typically 0 to 15% below the measured edge of absorption, by our tests."], "caution": "Some of these results are doubtful; see the notes after them.", "values": {"refractive_index_at_long_wavelengths": 2.1, "electronic_permittivity": 4.41, "refractive_index_at_589_nm": 2.16, "refractive_index_at_589_nm_by_polarisation": {"at 43° from a": 2.1, "at 44° from c": 2.17, "along b": 2.19}, "birefringence_at_long_wavelengths": 0.077, "birefringence_at_589_nm": 0.089, "abbe_number": 27, "onset_of_direct_absorption_at_1_per_μm_eV": 4.77, "onset_above_band_gap_eV": 0.14, "onset_of_direct_absorption_at_10_per_μm_eV": 4.83, "direct_absorption_at_589_nm_per_μm": 0, "efficiency_of_an_ideal_solar_cell_0.5_μm_thick_by_direct_absorption_percent": 0.0}, "structure": {"cell": {"a": 5.518, "b": 7.471, "c": 8.914, "beta": 90.38}, "sites": [["Ba", "2a", 0.2339, 0, 0.4372], ["W", "2a", 0.2797, 0.5201, 0.2638], ["W", "2a", 0.2777, 0.6985, 0.8243], ["Te", "2a", 0.1231, 0.2588, 0.9134], ["O", "2a", 0.0117, 0.144, 0.7037], ["O", "2a", 0.0399, 0.4813, 0.8289], ["O", "2a", 0.0494, 0.3413, 0.1254], ["O", "2a", 0.2074, 0.6779, 0.0564], ["O", "2a", 0.2123, 0.7195, 0.6314], ["O", "2a", 0.2692, 0.3719, 0.416], ["O", "2a", 0.4668, 0.9047, 0.8562], ["O", "2a", 0.4826, 0.0463, 0.1712], ["O", "2a", 0.478, 0.6844, 0.3334]], "relaxed_in": "r²SCAN", "starting_structure": "a measured one from the Crystallography Open Database"}, "ground_state": {"method": "r²SCAN", "program": "dft", "energy_above_hull_meV_per_atom": 8, "magnetic_order": "none"}, "notes_on_the_results": {"notes": ["Every transition is moved up by 0.97 eV, which makes the least direct gap 4.77 eV, as in HSE06. The band gap in HSE06 is 4.63 eV, and without phonons nothing is absorbed between the two.", "The transition across r²SCAN's least direct gap, at a point near k = (0.08, 0.01, 0.26), is weak: its Kane energy 2|p|²/m is 0.09 eV, as a mean over polarisations. The first transition at that point whose mean Kane energy is 1 eV or more lies 1.43 eV higher. But absorption is strong just above that gap, so the transition across the least direct gap doesn't describe the edge.", "The polarisations' onsets lie close together: their spread, from where one reaches 1 per μm to where all do, is 0.06 eV.", "Up to 12 eV, the mean ε₂, smoothed, has peaks of 6.3 at 6.3 eV and 4.2 at 10.8 eV.", "Spin–orbit coupling, which is left out, narrows the least direct gap by 0.09 eV, and may move the onsets by as much.", "The remaining notes are on the crystal's structure and ground state.", "The crystal lies 8 meV per atom above another structure of this formula, in space group Pnma."]}, "run_times": {"this_property": ["HSE06 single point with band energies (26 atoms, 16 k-points, bands at 5 k-points): 48 s on 16 vCPUs (AMD EPYC).", "r²SCAN single point with independent-particle optics, 2 runs (26 atoms, 48 k-points): 72 s (1 k-point for the optics, 76 empty bands) and 14 min (109 empty bands) on 4 vCPUs (AMD EPYC).", "Together these used 75 vCPU-minutes."]}}